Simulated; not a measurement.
{"formula": "BiGaO3", "space_group": "Pcca", "property": "electronic permittivity and Born charges", "method": {"name": "HSE06 perturbation theory, with the ions held, on the structure from r²SCAN", "program": "dft", "known_error": "In our tests of HSE06 on 19 crystals without moments, the electronic permittivity was typically 2% from the measured one, and at worst 35% too low."}, "notes": ["The indices and the reflectance, at normal incidence, hold well below the gap and above the vibrations, and the polarisability is by Clausius and Mossotti's relation. A single permittivity is a mean over directions, and the single index and the reflectance follow from the mean electronic permittivity. The principal indices are listed lowest first, and the birefringence is their spread.", "Tensors have x along a and y in the plane of a and b, and a Born tensor is that of the atom at its site's listed position, with a row for each direction of the field. An element's sites are numbered in the structure's order.", "The structure's stability wasn't tested in HSE06.", "The values leave out spin–orbit coupling.", "The remaining notes are on the crystal's structure and ground state.", "The measured crystal that matches it was made under high pressure, and may be only metastable at normal pressure.", "With spin–orbit coupling a gap in r²SCAN is usually too narrow, so it needn't be nearer the real one than the gap without."], "caution": "The crystal's structure or ground state is in some doubt; see the notes after the results.", "values": {"electronic_permittivity": 4.52, "refractive_index": 2.13, "principal_refractive_indices": [2.078, 2.105, 2.193], "birefringence": 0.114, "reflectance_below_the_gap": 0.13, "electronic_polarisability_Å3_per_formula_unit": 8.97, "electronic_permittivity_tensor": [[4.81, 0, 0], [0, 4.43, 0], [0, 0, 4.32]], "born_charges_e": [{"site": "Bi", "mean": 4.22, "tensor": [[4.97, -0.28, 0], [-0.23, 3.76, 0], [0, 0, 3.93]]}, {"site": "Ga", "mean": 3.18, "tensor": [[3.04, -0.04, 0], [-0.03, 3.61, 0], [0, 0, 2.9]]}, {"site": "O1", "mean": -2.47, "tensor": [[-2.59, 0, -0.24], [0, -2.55, 0], [-0.15, 0, -2.29]]}, {"site": "O2", "mean": -2.46, "tensor": [[-2.71, -0.54, -0.71], [-0.53, -2.41, 0.78], [-0.18, 0.71, -2.27]]}]}, "structure": {"cell": {"a": 5.432, "b": 5.141, "c": 9.967}, "sites": [["Bi", "4d", 0.25, 0, 0.1106], ["Ga", "4e", 0.25, 0.5, 0.3574], ["O", "4c", 0, 0.3625, 0.25], ["O", "8f", 0.0972, 0.2311, 0.9479]], "relaxed_in": "r²SCAN", "starting_structure": "a measured one from the Crystallography Open Database"}, "ground_state": {"method": "r²SCAN", "program": "dft", "energy_above_hull_meV_per_atom": 16, "magnetic_order": "none"}, "notes_on_the_results": {"notes": ["The field's k-mesh was a little too coarse. So the response is corrected by two thirds of the change that r²SCAN shows from that mesh to a converged one, since HSE06's electronic permittivity changed by about that share in our tests. Uncorrected, its mean is 4.48.", "The remaining notes are on the crystal's structure and ground state.", "Only estimates put some other structures of this formula higher, so one may still be lower. They rest partly on a stored DFT result in the DFT code's r²SCAN+rVV10, shifted by a fit to the scale of the DFT code's r²SCAN, and partly on a structure that a learned potential relaxed, and DFT didn't.", "Without spin–orbit coupling, a wide gap in r²SCAN of an oxide of Bi is typically within about 10% of the measured edge of absorption."]}, "run_times": {"this_property": ["HSE06 single point (20 atoms, 18 k-points): 56 s on 16 vCPUs (AMD EPYC).", "HSE06 DFPT permittivity and Born charges with their ground state (20 atoms, 18 k-points): 17 min on 16 vCPUs (AMD EPYC).", "r²SCAN DFPT permittivity and Born charges with their ground state, 2 runs (20 atoms): 1.8 min (18 k-points) and 3.2 min (72 k-points, 192-point k-mesh for the field's response in a reduced basis) on 16 vCPUs.", "Together these used 6.2 vCPU-hours."]}}